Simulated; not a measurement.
{"formula": "BaIr2GeAs", "space_group": "I4mm", "property": "Mössbauer parameters", "of": {"nucleus": "193Ir"}, "method": {"name": "r²SCAN", "program": "dft", "known_error": "These runs use's own PAW data, which differ from the ground state's."}, "notes": ["Spin–orbit coupling is left out, which can move the gradients at and beside Ir. In our tests it moved some heavy elements' by next to nothing, and Bi's in Bi₂Se₃ by over half."], "structure": {"cell": {"a": 4.107, "c": 12.877}, "sites": [["Ba", "2a", 0, 0, 0], ["Ir", "4b", 0, 0.5, 0.2475], ["Ge", "2a", 0, 0, 0.3532], ["As", "2a", 0, 0, 0.6458]], "relaxed_in": "r²SCAN", "starting_structure": "a calculated one from the Open Quantum Materials Database"}, "values": {"sites": {"Ir": {"isomer_shift_mm_per_s": -0.72, "quadrupole_splitting_mm_per_s": 1.48, "Vzz_1e21_V_per_m2": 9.57, "asymmetry": 0.17, "Vzz_axis": "along c"}}}, "ground_state": {"method": "r²SCAN", "program": "dft", "energy_above_hull_meV_per_atom": 0, "magnetic_order": "none"}, "notes_on_the_results": {"notes": ["The parameters are for atoms at rest. Velocities are for the γ ray of 73 keV. The splitting has the sign of eQVzz, for the ground level's tabulated quadrupole moment Q of +751 mb (Stone, IAEA, INDC(NDS)-0833, 2021).", "By Löwdin's projections in the DFT code, Ir's d orbitals hold 8.09 electrons, and dxy + dx²−y² − (dxz + dyz)/2 − dz² is −0.21, with z along the axis of Vzz. These counts move charge from anions to cations, so they compare only between sites with like neighbours, and to about 0.03 electron. A positive imbalance makes Vzz more positive, but uneven p orbitals, which aren't counted, often outweigh it.", "The isomer shift is against Ir metal, from the density at the nucleus by a straight line that is fitted to the measured shifts of 7 sites. So few sites make the known error itself unsure, and five of them are complex ions, which we calculated in salts of our own choice."]}, "run_times": {"this_property": ["r²SCAN single point with electric field gradients (5 atoms, 4,000 k-points): 50 s on 4 vCPUs (Intel Xeon).", "r²SCAN single point with electric field gradients on a coarser k-mesh as a check (5 atoms, 1,728 k-points): 28 s on 4 vCPUs (Intel Xeon).", "r²SCAN single point (5 atoms, 800 k-points): 23 s on 4 vCPUs (AMD EPYC).", "Together these used 6.7 vCPU-minutes."]}}